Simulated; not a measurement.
{"molecule": "LaOCl", "what": "How chlorooxolanthanum ionises, takes up an electron and breaks into ions, in the gas", "formula": "ClLaO", "about": "Each species is calculated as one molecule in vacuum, in its lowest form found. Molecules are chosen to fill series, and some have never been made.", "series": ["The ions of MOCl, in the gas", "The ions of La(O)X, in the gas", "Ions by the loss of O from MOCl, in the gas", "Ions by the loss of O from La(O)X, in the gas", "Ions by the loss of Cl from MOCl, in the gas", "Ions by the loss of X from La(O)X, in the gas"], "method": {"program": "PySCF 2.15.1, with density fitting. Our own code converges most of its orbitals, by direct minimisation, moves the atoms, and does some of its sums in a faster order.", "structures": "Relaxed in ωB97X-D3(BJ) and def2-TZVP (def2-SVP on C and H past 12 atoms), with core potentials beyond Kr, and with diffuse s and p functions for an anion. Differences of its forces gave the harmonic vibrations. Hirshfeld's charges and spins rest on spherical, spin-restricted Hartree–Fock atoms in their ground configurations, with fractional fillings.", "search": "A neutral's shapes, conformers and spins were searched with the learned potential OrbMol-v2, and then with DFT. Each ion was relaxed in its likely spins, first in def2-SVP, from the neutral's structure, from forms that the potential proposed and, with up to 8 atoms, from stretched and bent ones. It's the lowest form that any start reached, even if its bonds changed. Other isomers weren't searched for, and may lie lower.", "energies": "Differences of single points on those structures, with all electrons and scalar relativity (X2C), in x2c-TZVPPall with diffuse s, p and d functions (on H, x2c-TZVPall with a diffuse s). Each electronic state is the lowest found in ωB97X-D3(BJ), and the other methods start from it. Open shells are unrestricted, and so is a singlet where that was found to lower it. The main method is ωB97M-V, whose VV10 term is added after convergence, and B2GP-PLYP is a double hybrid. Each species has the spin that is lowest in ωB97M-V, unless all three other functionals put another lower. PBE0, and r²SCAN more so, tend to spread a hole or an extra electron too widely, which makes such ions too stable. An anion counts only if it holds its electron, in ωB97M-V and at its own structure, since the energy of one that doesn't depends on the basis.", "CCSD(T)": "On BHandHLYP's determinant of the same state, in x2c-QZVPPall with diffuse s to f functions (on H, x2c-TZVPPall with diffuse s and p). The empty orbitals are cut to the natural ones with fillings over about 10⁻⁴, and MP2 adds the rest. The valence is correlated, with the outer core of groups 1 to 12 and the filled d shell of groups 13 and 14. It isn't extrapolated to a complete basis.", "shared_terms": "Every method's value includes the same spin–orbit shift, from two-component X2C with Boettger's screening, in a split-valence basis, with 30% exact and 70% non-collinear Slater exchange, whose spin part is scaled where a transition metal's spin would otherwise change. In tests that scaling itself lowered a state by up to 0.14 eV (2% of an ionisation energy), and which states had it isn't recorded. The shift can also miss much of a degenerate level's lowering, which matters most in small radicals of heavy metals. Adiabatic values and thresholds are for 0 K, with the same unscaled zero-point energies. Vertical ones have none. An affinity is positive where the anion lies below the neutral.", "neutrals_whose_search_was_refined_in_PBE0-D3(BJ)_in_dft": ["LaCl"]}, "checks_against_measurements": ["On 24 measured vertical ionisation energies of transition metals' compounds (d⁰ and d¹⁰ halides and oxides, metallocenes and two carbonyls), ωB97M-V is off by a mean of 0.22 eV (2.3%), which passes the limit of 5% that was set beforehand, as do its trends. It had no case like this one, so this counts as unchecked.", "On 23 measured adiabatic ionisation energies of transition metals' compounds (small oxides, carbonyls, Cp compounds and three monofluorides), ωB97M-V is off by a mean of 0.22 eV (2.9%), which passes the limit of 5% that was set beforehand, as do its trends. It had no case like this one, so this counts as unchecked.", "On 36 measured adiabatic electron affinities of transition metals' compounds (mostly oxides and carbonyls, with only two halides), ωB97M-V is off by a mean of 0.20 eV (9.8%), which passes the limit of 12% that was set beforehand, as do its trends. It had no case like this one, so this counts as unchecked.", "On 14 measured vertical detachment energies (two thirds of them of metal halides' closed-shell anions), ωB97M-V is off by a mean of 0.13 eV (2.7%), but that is too few to judge. It gave no value for 1 more. Its mean signed error is -2.0%, and its largest is 0.22 eV. Its differences between related molecules are 17% off, and 5 of the 5 that are clearly not zero have the right sign. The other methods' mean errors are PBE0-D3(BJ) 11.1% on 14, r²SCAN-D4 15.0% on 14, B2GP-PLYP-D3(BJ) 5.4% on 14, CCSD(T) 1.2% on 14.", "On 16 measured thresholds of dissociative ionisation (of halomethanes, three hydrides and three carbonyls), ωB97M-V is off by a mean of 0.25 eV (2.1%), which passes the limit of 3% that was set beforehand, as do its trends. It had no case like this one, so this counts as unchecked.", "Vertical affinities and the other thresholds have no check of their own."], "check_of_the_search": "120 of these molecules, of up to 25 atoms, were drawn at random and calculated again from other starts, with twice the search. Of 63 main-group ones, 59 kept their ionisation energies and adiabatic affinity within 0.05 eV (about 0.5% of an ionisation energy), and in 1 a value changed by over 0.2 eV or only one search found the ion. Of 57 with a transition metal, 54 kept their ionisation energies and adiabatic affinity within 0.05 eV (about 0.5% of an ionisation energy), and in none a value changed by over 0.2 eV or only one search found the ion.", "check_in_a_second_code": "Psi4 1.11 repeated ωB97M-V's single points for 56 small molecules drawn at random, from its own first guess and with no search for the electronic state. Of 99 adiabatic ionisation energies and affinities, 88 agree within 0.02 eV (about 0.2% of an ionisation energy, or 1% of an affinity), and 9 differ by over 0.1 eV. In 8 of those Psi4's total energies are the higher, as they would be if it stopped in a higher state. The median difference is 0.3 meV. ", "doubts": ["Some of these results are doubtful; see the notes after them."], "ionisation": {"vertical_ionisation_energy": {"eV": {"ωB97M-V": 9.11, "PBE0-D3(BJ)": 8.98, "r²SCAN-D4": 8.86, "B2GP-PLYP-D3(BJ)": 9.31, "CCSD(T)": 9.31}, "agreement": "They agree on its sign, and span 0.45 eV (5% of ωB97M-V's).", "of_which_eV": {"spin–orbit": 0.0}}, "adiabatic_ionisation_energy": {"eV": {"ωB97M-V": 8.87, "PBE0-D3(BJ)": 8.82, "r²SCAN-D4": 8.83, "B2GP-PLYP-D3(BJ)": 9.02, "CCSD(T)": 9.15}, "agreement": "They agree on its sign, and span 0.33 eV (4% of ωB97M-V's).", "of_which_eV": {"zero-point": -0.01, "spin–orbit": 0.01}}, "the_ion's_relaxation_from_the_neutral's_structure_in_ωB97M-V_eV": -0.24, "the_orbital_that_is_emptied_in_ωB97M-V": {"percent_on": {"O 2p": 72, "La 5d": 7, "Cl 3p": 7, "La 5p": 4, "beyond the free atoms' filled and partly filled shells": 8}, "rms_radius_Å": 1.6, "without_that_electron_it_is_a": "doublet"}}, "attachment": {"vertical_electron_affinity": {"eV": {"ωB97M-V": 0.87, "PBE0-D3(BJ)": 1.01, "r²SCAN-D4": 0.96, "B2GP-PLYP-D3(BJ)": 0.97, "CCSD(T)": 0.99}, "agreement": "They agree on its sign, and span 0.14 eV (16% of ωB97M-V's).", "of_which_eV": {"spin–orbit": 0.0}}, "adiabatic_electron_affinity": {"eV": {"ωB97M-V": 0.88, "PBE0-D3(BJ)": 1.0, "r²SCAN-D4": 0.97, "B2GP-PLYP-D3(BJ)": 1.0, "CCSD(T)": 1.0}, "agreement": "They agree on its sign, and span 0.12 eV (14% of ωB97M-V's).", "of_which_eV": {"zero-point": 0.01, "spin–orbit": 0.0}}, "anion's_vertical_detachment_energy": {"eV": {"ωB97M-V": 1.0, "PBE0-D3(BJ)": 1.13, "r²SCAN-D4": 1.07, "B2GP-PLYP-D3(BJ)": 1.08, "CCSD(T)": 1.1}, "agreement": "They agree on its sign, and span 0.13 eV (13% of ωB97M-V's).", "of_which_eV": {"spin–orbit": 0.0}}, "the_ion's_relaxation_from_the_neutral's_structure_in_ωB97M-V_eV": 0.0, "the_extra_electron's_orbital_in_the_relaxed_anion_in_ωB97M-V": {"percent_on": {"La 6s": 61, "La 5d": 7, "beyond the free atoms' filled and partly filled shells": 29}, "rms_radius_Å": 3.0, "without_that_electron_it_is_a": "singlet"}}, "breaking": {"a_threshold_is": "The least energy that an electron has to bring, for two parts at rest in their lowest forms. An ion can appear later than that, since no barrier or rate of breaking is calculated, and attachment happens only at the molecule's resonances, which aren't calculated either. A negative threshold means that the step gives out energy. To break a bond into neutrals or an ion pair, an electron usually has to excite the molecule first, which can take several eV more than the energy given. Only the breaks that are listed were calculated, and another, such as one within a ligand or the loss of H2 or HX, may need less.", "breaks": [{"parts": [{"species": "LaCl", "name": "lanthanum monochloride", "spins": {"LaCl": "singlet", "LaCl⁺": "doublet", "LaCl⁻": "doublet"}, "in_ωB97M-V_eV": {"adiabatic ionisation energy": 5.62, "adiabatic electron affinity": 0.89}}, {"species": "O", "name": "oxygen atom", "spins": {"O": "triplet", "O⁺": "quartet", "O⁻": "doublet"}, "in_ωB97M-V_eV": {"adiabatic ionisation energy": 13.79, "adiabatic electron affinity": 1.47}}], "thresholds": [{"bond dissociation energy at 0 K": "LaOCl → LaCl + O", "eV": {"ωB97M-V": 7.61, "PBE0-D3(BJ)": 7.47, "r²SCAN-D4": 7.64, "B2GP-PLYP-D3(BJ)": 7.57, "CCSD(T)": 7.71}, "agreement": "They agree on its sign, and span 0.24 eV (3% of ωB97M-V's).", "of_which_eV": {"zero-point": -0.06, "spin–orbit": 0.0}}, {"dissociative ionisation": "e⁻ + LaOCl → LaCl⁺ + O + 2 e⁻", "eV": {"ωB97M-V": 13.23, "PBE0-D3(BJ)": 13.13, "r²SCAN-D4": 13.35, "B2GP-PLYP-D3(BJ)": 13.28, "CCSD(T)": 13.45}, "agreement": "They agree on its sign, and span 0.32 eV (2% of ωB97M-V's).", "of_which_eV": {"zero-point": -0.05, "spin–orbit": 0.01}, "dissociation_energy_of_LaOCl⁺_into_these_in_ωB97M-V_eV": 4.36}, {"dissociative ionisation": "e⁻ + LaOCl → LaCl + O⁺ + 2 e⁻", "eV": {"ωB97M-V": 21.4, "PBE0-D3(BJ)": 21.3, "r²SCAN-D4": 21.33, "B2GP-PLYP-D3(BJ)": 21.22, "CCSD(T)": 21.22}, "agreement": "They agree on its sign, and span 0.18 eV (1% of ωB97M-V's).", "of_which_eV": {"zero-point": -0.06, "spin–orbit": 0.0}, "dissociation_energy_of_LaOCl⁺_into_these_in_ωB97M-V_eV": 12.53}, {"dissociative attachment": "e⁻ + LaOCl → LaCl⁻ + O", "eV": {"ωB97M-V": 6.72, "PBE0-D3(BJ)": 6.53, "r²SCAN-D4": 6.73, "B2GP-PLYP-D3(BJ)": 6.68, "CCSD(T)": 6.63}, "agreement": "They agree on its sign, and span 0.20 eV (3% of ωB97M-V's).", "of_which_eV": {"zero-point": -0.06, "spin–orbit": -0.09}, "dissociation_energy_of_LaOCl⁻_into_these_in_ωB97M-V_eV": 7.59}, {"dissociative attachment": "e⁻ + LaOCl → LaCl + O⁻", "eV": {"ωB97M-V": 6.14, "PBE0-D3(BJ)": 6.1, "r²SCAN-D4": 6.15, "B2GP-PLYP-D3(BJ)": 6.2, "CCSD(T)": 6.32}, "agreement": "They agree on its sign, and span 0.22 eV (4% of ωB97M-V's).", "of_which_eV": {"zero-point": -0.06, "spin–orbit": 0.0}, "dissociation_energy_of_LaOCl⁻_into_these_in_ωB97M-V_eV": 7.02}, {"ion pair": "e⁻ + LaOCl → LaCl⁺ + O⁻ + e⁻", "eV": {"ωB97M-V": 11.76, "PBE0-D3(BJ)": 11.77, "r²SCAN-D4": 11.86, "B2GP-PLYP-D3(BJ)": 11.9, "CCSD(T)": 12.06}, "agreement": "They agree on its sign, and span 0.30 eV (3% of ωB97M-V's).", "of_which_eV": {"zero-point": -0.05, "spin–orbit": 0.01}}]}, {"parts": [{"species": "LaO", "name": "lanthanum monoxide", "spins": {"LaO": "doublet", "LaO⁺": "singlet", "LaO⁻": "singlet"}, "in_ωB97M-V_eV": {"adiabatic ionisation energy": 5.11, "adiabatic electron affinity": 0.97}}, {"species": "Cl", "name": "chlorine atom", "spins": {"Cl": "doublet", "Cl⁺": "triplet", "Cl⁻": "singlet"}, "in_ωB97M-V_eV": {"adiabatic ionisation energy": 12.99, "adiabatic electron affinity": 3.59}}], "thresholds": [{"bond dissociation energy at 0 K": "LaOCl → LaO + Cl", "eV": {"ωB97M-V": 5.0, "PBE0-D3(BJ)": 4.88, "r²SCAN-D4": 4.98, "B2GP-PLYP-D3(BJ)": 4.89, "CCSD(T)": 4.79}, "agreement": "They agree on its sign, and span 0.21 eV (4% of ωB97M-V's).", "of_which_eV": {"zero-point": -0.03, "spin–orbit": -0.02}}, {"dissociative ionisation": "e⁻ + LaOCl → LaO⁺ + Cl + 2 e⁻", "eV": {"ωB97M-V": 10.12, "PBE0-D3(BJ)": 10.16, "r²SCAN-D4": 10.2, "B2GP-PLYP-D3(BJ)": 10.19, "CCSD(T)": 10.03}, "agreement": "They agree on its sign, and span 0.17 eV (2% of ωB97M-V's).", "of_which_eV": {"zero-point": -0.02, "spin–orbit": -0.03}, "dissociation_energy_of_LaOCl⁺_into_these_in_ωB97M-V_eV": 1.25}, {"dissociative ionisation": "e⁻ + LaOCl → LaO + Cl⁺ + 2 e⁻", "eV": {"ωB97M-V": 17.99, "PBE0-D3(BJ)": 17.85, "r²SCAN-D4": 18.01, "B2GP-PLYP-D3(BJ)": 17.78, "CCSD(T)": 17.69}, "agreement": "They agree on its sign, and span 0.32 eV (2% of ωB97M-V's).", "of_which_eV": {"zero-point": -0.03, "spin–orbit": 0.0}, "dissociation_energy_of_LaOCl⁺_into_these_in_ωB97M-V_eV": 9.12}, {"dissociative attachment": "e⁻ + LaOCl → LaO⁻ + Cl", "eV": {"ωB97M-V": 4.03, "PBE0-D3(BJ)": 3.98, "r²SCAN-D4": 4.19, "B2GP-PLYP-D3(BJ)": 3.95, "CCSD(T)": 3.77}, "agreement": "They agree on its sign, and span 0.42 eV (10% of ωB97M-V's).", "of_which_eV": {"zero-point": -0.03, "spin–orbit": -0.03}, "dissociation_energy_of_LaOCl⁻_into_these_in_ωB97M-V_eV": 4.91}, {"dissociative attachment": "e⁻ + LaOCl → LaO + Cl⁻", "eV": {"ωB97M-V": 1.42, "PBE0-D3(BJ)": 1.36, "r²SCAN-D4": 1.41, "B2GP-PLYP-D3(BJ)": 1.38, "CCSD(T)": 1.27}, "agreement": "They agree on its sign, and span 0.15 eV (11% of ωB97M-V's).", "of_which_eV": {"zero-point": -0.03, "spin–orbit": 0.02}, "dissociation_energy_of_LaOCl⁻_into_these_in_ωB97M-V_eV": 2.29}, {"ion pair": "e⁻ + LaOCl → LaO⁺ + Cl⁻ + e⁻", "eV": {"ωB97M-V": 6.53, "PBE0-D3(BJ)": 6.64, "r²SCAN-D4": 6.63, "B2GP-PLYP-D3(BJ)": 6.68, "CCSD(T)": 6.51}, "agreement": "They agree on its sign, and span 0.17 eV (3% of ωB97M-V's).", "of_which_eV": {"zero-point": -0.02, "spin–orbit": 0.01}}]}], "notes": ["In ωB97M-V the lowest dissociative ionisation here is e⁻ + LaOCl → LaO⁺ + Cl + 2 e⁻, at 10.12 eV. It's the lowest in the other methods too.", "In ωB97M-V the lowest dissociative attachment here is e⁻ + LaOCl → LaO + Cl⁻, at 1.42 eV. It's the lowest in the other methods too."]}, "structures": [{"species": "LaOCl", "spin": "singlet", "starts_relaxed": {"by the learned potential": 8, "by DFT": 5}, "in_ωB97X-D3(BJ)": {"parts": [{"part": "La", "count": 1, "Hirshfeld_charge_e": 1.0}, {"part": "O", "count": 1, "distances_Å": {"La–O": 1.91}, "Hirshfeld_charge_e": -0.61}, {"part": "Cl", "count": 1, "distances_Å": {"La–Cl": 2.651}, "Hirshfeld_charge_e": -0.39}], "angles_degrees": {"Cl–La–O": [115]}, "zero_point_energy_eV": 0.078, "harmonic_wavenumbers_cm⁻¹": "126 316 819", "atoms_Å": "La 0.000 0.000 0.000; O 1.812 -0.181 -0.577; Cl -1.788 0.145 -1.951"}}, {"species": "LaOCl⁺", "spin": "doublet", "⟨S²⟩_in_ωB97M-V": 0.76, "starts_relaxed": {"by the learned potential": 20, "by DFT": 8}, "in_ωB97X-D3(BJ)": {"parts": [{"part": "La", "count": 1, "Hirshfeld_charge_e": 1.45, "Hirshfeld_spin": 0.04}, {"part": "O", "count": 1, "distances_Å": {"La–O": 2.144}, "Hirshfeld_charge_e": -0.26, "Hirshfeld_spin": 0.94}, {"part": "Cl", "count": 1, "distances_Å": {"La–Cl": 2.487}, "Hirshfeld_charge_e": -0.19, "Hirshfeld_spin": 0.02}], "angles_degrees": {"Cl–La–O": [109]}, "zero_point_energy_eV": 0.065, "harmonic_wavenumbers_cm⁻¹": "86 399 562", "atoms_Å": "La 0.000 0.000 0.000; O 1.952 -0.391 -0.796; Cl -1.667 -0.072 -1.844"}}, {"species": "LaOCl⁻", "spin": "doublet", "⟨S²⟩_in_ωB97M-V": 0.75, "starts_relaxed": {"by the learned potential": 20, "by DFT": 8}, "in_ωB97X-D3(BJ)": {"parts": [{"part": "La", "count": 1, "Hirshfeld_charge_e": 0.14, "Hirshfeld_spin": 0.99}, {"part": "O", "count": 1, "distances_Å": {"La–O": 1.948}, "Hirshfeld_charge_e": -0.67, "Hirshfeld_spin": 0.0}, {"part": "Cl", "count": 1, "distances_Å": {"La–Cl": 2.731}, "Hirshfeld_charge_e": -0.47, "Hirshfeld_spin": 0.01}], "angles_degrees": {"Cl–La–O": [112]}, "zero_point_energy_eV": 0.071, "harmonic_wavenumbers_cm⁻¹": "126 267 758", "atoms_Å": "La 0.000 0.000 0.000; O 1.759 -0.359 -0.757; Cl -1.972 -0.039 -1.890"}}], "notes_on_the_results": {"doubts": ["The methods disagree on the spin of LaCl: the triplet is lower in r²SCAN-D4, by up to 0.02 eV. The relaxed LaCl is taken as the singlet in every method.", "In ωB97M-V, LaCl is a mixture of spins (⟨S²⟩ is 0.33, against 0.00 for a pure singlet), and no energy is corrected for that.", "In the reference determinant of B2GP-PLYP-D3(BJ), LaCl⁻ is a mixture of spins (⟨S²⟩ is 1.04, against 0.75 for a pure doublet), which makes B2GP-PLYP-D3(BJ) less sure."]}, "run_times": ["search over shapes, conformers and spins, with the learned potential OrbMol-v2, 2 runs (2 to 3 atoms): 10 to 13 s each on 4 vCPUs (AMD EPYC).", "ωB97X-D3(BJ) relaxations of a neutral species, with its vibrations, and its single points in four functionals and with spin–orbit coupling, and its ions at that structure, its Hartree–Fock orbitals and its dipole in small fields, in PySCF, 5 runs (1 to 3 atoms): 20 to 286 s each on 4 vCPUs (AMD EPYC).", "CCSD(T) in a quadruple-zeta basis, in PySCF, 3 runs (3 atoms): 112 to 354 s each on 8 vCPUs (AMD EPYC, Intel Xeon).", "search over the ions' shapes, conformers and spins, with the learned potential OrbMol-v2 (3 atoms): 13 s on 4 vCPUs (AMD EPYC).", "ωB97X-D3(BJ) relaxations of a cation, with its vibrations, and its single points in four functionals and with spin–orbit coupling, in PySCF, 5 runs (1 to 3 atoms): 7 to 206 s each on 4 vCPUs (AMD EPYC).", "ωB97X-D3(BJ) relaxations of an anion, with its vibrations, and its single points in four functionals and with spin–orbit coupling, in PySCF, 5 runs (1 to 3 atoms): 10 to 287 s each on 4 vCPUs (AMD EPYC).", "CCSD(T) in a quadruple-zeta basis, in PySCF, 12 runs (1 to 2 atoms): 5 to 269 s each on 4 vCPUs (AMD EPYC)."]}